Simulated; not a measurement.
{"formula": "BiZrS2", "space_group": "C2/c", "property": "Bader charges", "method": {"name": "r²SCAN, with Bader's analysis of the density", "program": "our DFT code", "known_error": "In our tests on over 100 crystals, our DFT code's and VASP's mean charges of an element differed by 0.01 e in the median, and by about 0.3 e at most, in perchlorates, where our DFT code's match a calculation with all the electrons."}, "notes": ["A Bader charge is not an oxidation state: in a salt it's usually smaller, and in an alloy it also counts how the atoms share the space.", "Our own script averages the atoms' charges, and gives any maximum of the density on a bond between two like atoms of a non-metal or metalloid to those atoms.", "Electrons between the atoms, as in an electride, count as an atom's unless the density has a maximum there.", "The values leave out spin–orbit coupling."], "values": {"mean_charges_e": {"Bi": 0.4, "Zr": 2.0, "S": -1.2}, "mean_basin_volumes_Å3": {"Bi": 33.3, "Zr": 12.8, "S": 26.0}}, "structure": {"cell": {"a": 17.7, "b": 3.567, "c": 6.262, "beta": 96.44}, "sites": [["Bi", "4e", 0, 0.1624, 0.25], ["Zr", "4c", 0.25, 0.25, 0], ["S", "8f", 0.1628, 0.247, 0.3041]], "relaxed_in": "r²SCAN", "starting_structure": "a calculated one from the Alexandria database"}, "ground_state": {"method": "r²SCAN", "program": "our DFT code", "energy_above_hull_meV_per_atom": 115, "magnetic_order": "none"}, "run_times": {"this_property": ["Our DFT code, r²SCAN single point with Bader charges (8 atoms, 480 k-points): 12 s on 16 vCPUs (Intel Xeon)."]}}